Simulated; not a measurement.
{"formula": "Rb2UBr5F", "space_group": "Cm", "property": "band gap", "method": {"name": "HSE06, without phonons or spin–orbit coupling", "program": "dft", "known_error": "We have no test on such magnets, and in our tests on four magnetic dioxides of actinides HSE06 missed the measured gap by 0.3 eV on average."}, "notes": ["The least direct gap is taken within one spin.", "Spin–orbit coupling, which is left out, splits a partly filled f shell, and may change this gap markedly.", "Coordinates of k are in the reciprocal axes of the conventional cell.", "The remaining notes are on the crystal's structure and ground state.", "The ground state's moments on uranium are the spins alone, without the orbital moments that spin–orbit coupling brings. The real moments on uranium, and their order, may be quite different, or they may vanish.", "An order of f orbitals can distort a crystal far more here than it really does.", "r²SCAN+U can choose the wrong magnetic order, or give one to a crystal that really has none."], "caution": "The crystal's structure or ground state is in some doubt; see the notes after the results.", "structure": {"cell": {"a": 12.951, "b": 7.946, "c": 7.941, "beta": 127.12}, "sites": [["Rb", "2a", 0, 0, 0], ["Rb", "2a", 0.4955, 0, 0.534], ["U", "2a", 0.2466, 0, 0.7934], ["Br", "2a", 0.5089, 0, 0.981], ["Br", "4b", 0.2114, 0.2464, 0.5073], ["Br", "4b", 0.2909, 0.2514, 0.0807], ["F", "2a", 0.0557, 0, 0.688]], "relaxed_in": "r²SCAN+U (U = 1 eV on uranium)", "starting_structure": "a calculated one from the Alexandria database"}, "values": {"band_gap_eV": 3.23, "gap_type": "indirect", "valence_top_at": "zone-boundary point k = (1, 0, −0.5)", "conduction_bottom_at": "zone-boundary point k = (1, 0, 0)", "least_direct_gap_eV": 3.27, "least_direct_gap_at": "zone-boundary point k = (1, 0, −0.5)", "band_gap_with_spin_orbit_eV": null, "sizes_of_the_largest_moments_within_atomic_spheres_μB": {"U": 1.6}}, "ground_state": {"method": "r²SCAN+U", "program": "dft", "energy_above_hull_meV_per_atom": 30, "band_gap_eV": 1.9, "band_gap_with_spin_orbit_eV": 1.59, "magnetic_order": "ferromagnetic", "kind_of_order_is_decided_in_this_method": false}, "notes_on_the_results": {"notes": ["Both edges belong to the majority spin.", "HSE06 with spin–orbit coupling isn't set up here for magnets. The change that the coupling makes in r²SCAN+U would leave a gap of 2.92 eV, but what it does to this partly filled shell there needn't hold in HSE06.", "The remaining notes are on the crystal's structure and ground state.", "The crystal's relaxation moved far from the starting structure.", "The crystal's relaxation began in space group I4mm with 9 atoms in the primitive cell, and didn't keep that symmetry.", "The magnetic order is undecided, since the lowest states are too close to rank with confidence. The spins lie 7.6 Å or more apart and hardly couple, so they would be paramagnetic at all but the lowest temperatures.", "The gap depends on the order: in r²SCAN+U and on the same k-points, another state, with opposed spins and no net moment, has a gap that is 0.06 eV wider."]}, "run_times": {"this_property": ["HSE06 single point with band energies, 2 runs (9 atoms, 3×3×3 k-mesh, bands at 6 k-points, spin-polarised): 6.7 to 7.3 min each on 16 vCPUs (Intel Xeon).", "PBEsol+U single point, 2 runs (9 atoms, 2×2×2 k-mesh, spin-polarised): 14 to 25 s each on 4 vCPUs (Intel Xeon).", "PBEsol+U search for the lowest filling of the orbitals (9 atoms, 2×2×2 k-mesh, spin-polarised, light settings): 39 s on 4 vCPUs (Intel Xeon).", "Together these used 3.8 vCPU-hours."]}}